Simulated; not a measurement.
{"formula": "Rb5PaSe5", "space_group": "C2/m", "property": "electric field gradients and quadrupole couplings", "method": {"name": "r²SCAN+rVV10", "program": "dft", "known_error": "In our tests on 74 crystals, 83 quadrupole couplings of various elements lay typically 10% from the measured ones, and within 25% four times in five, though small ones can be far off."}, "notes": ["The gradients are for atoms at rest. Vzz is the tensor's principal value of largest size. A coupling is the size of eQVzz/h, for the isotope's tabulated quadrupole moment Q (Stone, IAEA, INDC(NDS)-0833, 2021). A site's number counts its element's sites in the structure's order. The gradients are calculated with harder PAW data than usual, which can change the gradients at elements other than Pa by about a tenth.", "Spin–orbit coupling is left out, which can move the gradients at and beside Pa. In our tests it moved some heavy elements' by next to nothing, and Bi's in Bi₂Se₃ by over half.", "The remaining notes are on the crystal's structure and ground state.", "Few compounds of Pa have been made, so a missing competing phase is likelier than usual.", "The gap in r²SCAN+rVV10 is typically 20 to 30% too narrow, by our tests.", "With spin–orbit coupling a gap in r²SCAN+rVV10 is usually too narrow, so it needn't be nearer the real one than the gap without."], "caution": "Some of these results are doubtful; see the notes after them.", "values": {"sites": {"Rb1": {"Vzz_1e21_V_per_m2": 12.7, "asymmetry": 0.6, "isotope": "87Rb", "quadrupole_coupling_size_MHz": 40.9, "highest_NQR_line_MHz": 21.6}, "Rb2": {"Vzz_1e21_V_per_m2": 5.08, "asymmetry": 0.55, "isotope": "87Rb", "quadrupole_coupling_size_MHz": 16.4, "highest_NQR_line_MHz": 8.61}, "Rb3": {"Vzz_1e21_V_per_m2": 6.87, "asymmetry": 0.34, "isotope": "87Rb", "quadrupole_coupling_size_MHz": 22.2, "highest_NQR_line_MHz": 11.3}, "Pa": {"Vzz_1e21_V_per_m2": 41.1, "asymmetry": 0.17, "Vzz_axis": "along b"}, "Se1": {"Vzz_1e21_V_per_m2": 11.4, "asymmetry": 0.2}, "Se2": {"Vzz_1e21_V_per_m2": -2.21, "asymmetry": 0.22}, "Se3": {"Vzz_1e21_V_per_m2": -2.52, "asymmetry": 0.86}}}, "structure": {"cell": {"a": 15.597, "b": 6.248, "c": 9.142, "beta": 110.53}, "sites": [["Rb", "2a", 0, 0, 0], ["Rb", "4i", 0.2982, 0, 0.1933], ["Rb", "4i", 0.3289, 0, 0.6697], ["Pa", "2c", 0, 0, 0.5], ["Se", "2d", 0, 0.5, 0.5], ["Se", "4i", 0.1318, 0, 0.3674], ["Se", "4i", 0.1365, 0, 0.7929]], "relaxed_in": "r²SCAN+rVV10", "starting_structure": "a calculated one from the Open Quantum Materials Database"}, "ground_state": {"method": "r²SCAN+rVV10", "program": "dft", "energy_above_hull_meV_per_atom": 63, "magnetic_order": "none"}, "notes_on_the_results": {"notes": ["Where the asymmetry is near 1, Vzz's sign and axis say little."]}, "run_times": {"this_property": ["r²SCAN+rVV10 single point with electric field gradients (11 atoms, 96 k-points, 800 eV cutoff): 74 s on 16 vCPUs (Intel Xeon)."]}}